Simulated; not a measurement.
{"formula": "Cd7ZnTe8", "space_group": "F-43m", "property": "piezoelectric response", "method": {"name": "r²SCAN+rVV10, from the Berry phases and stresses of strained cells, the Born charges and the vibrations at Γ, at 0 K, with the response to a field in r²SCAN", "program": "dft", "known_error": "In our tests of r²SCAN on three crystals like wurtzite, d₃₃ was 2 to 20% from the measured one, and a soft crystal's coefficients, or those whose electrons' and atoms' parts largely cancel, can be much further off."}, "notes": ["The coefficients are the independent ones of one domain, in Voigt's notation, with x along a and y in the plane of a and b. e is for a held strain, and d for a free crystal.", "The values leave out spin–orbit coupling.", "The remaining notes are on the crystal's structure and ground state.", "Without spin–orbit coupling, a narrow gap in r²SCAN+rVV10 of a compound of Sb, Te, Hg or Tl can be too wide as well as too narrow.", "With spin–orbit coupling a gap in r²SCAN+rVV10 is usually too narrow, so it needn't be nearer the real one than the gap without."], "caution": "Some of these results are doubtful; see the notes after them.", "structure": {"cell": {"a": 12.924}, "sites": [["Cd", "4a", 0, 0, 0], ["Cd", "24g", 0.0015, 0.25, 0.25], ["Zn", "4b", 0.5, 0.5, 0.5], ["Te", "16e", 0.3804, 0.3804, 0.3804], ["Te", "16e", 0.8749, 0.8749, 0.8749]], "relaxed_in": "r²SCAN+rVV10", "starting_structure": "an ordered model of a disordered alloy, made by putting other elements into a structure from the Materials Project or the Crystallography Open Database and relaxing it with the learned potential PET-OMat"}, "values": {"largest_longitudinal_e_C_per_m2": 0.09, "largest_longitudinal_d_pC_per_N": 2.1, "largest_shear_d_pC_per_N": 3.6, "size_of_hydrostatic_d_pC_per_N": 0.0, "largest_longitudinal_g_mV_m_per_N": 22.6, "largest_thickness_coupling_k2_percent": 0.1, "largest_shear_thickness_coupling_k2_percent": 0.3, "largest_clamped_film_e31f_C_per_m2": 0.08, "largest_harvesting_figure_GPa": 0.1, "e_C_per_m2": {"e14": -0.07}, "d_pC_per_N": {"d14": -3.6}, "elastic_constants_GPa": {"C11": 55.2, "C12": 38.0, "C44": 20.5}}, "ground_state": {"method": "r²SCAN+rVV10", "program": "dft", "energy_above_hull_meV_per_atom": 7, "magnetic_order": "none"}, "notes_on_the_results": {"notes": ["The longitudinal e is largest in size along [111], at −0.09 C/m². Of that, +0.71 comes from the electrons with the atoms held, and −0.80 from the atoms' shifts, to which the vibration at 142 cm⁻¹ (52% Te and 48% Cd, by kinetic energy) gives −0.53.", "A plate's most nearly longitudinal thickness vibration has a coupling k² of up to 0.1%, with the plate's normal along [111]. Along it, the static permittivity with the cell held is 10.5, and the stiffness against stretching is 71 GPa. A shear thickness vibration's k² is up to 0.3%, with the normal along [110]. Its motion is along (x, y, z) = (0.00, 0.00, 1.00), with an e of 0.07 C/m² in size and a stiffness at zero field of 20.5 GPa. The static permittivity along that normal is 10.5.", "In a film that its substrate holds in the plane, the transverse coefficient e₃₁,f, which is the charge on its faces for a stretch in the plane, is up to 0.08 C/m² in size, with the film's normal along [111]. With that normal, e₃₁,f is +0.08 C/m² for any stretch in the plane. Of the +0.08, −0.66 comes from the electrons with the atoms held, and +0.74 from the atoms' shifts, to which the vibration at 142 cm⁻¹ (52% Te and 48% Cd, by kinetic energy) gives +0.49. The harvesting figure e₃₁,f²/ε is up to 0.1 GPa, with the normal along [111], where the film's relative permittivity is 10.5.", "In size, the largest longitudinal d is 2.1 pC/N, along [111]. The largest voltage coefficient g of a plate with electrodes on its faces, which is d over the free crystal's permittivity, both along its normal, is 22.6 mV m/N, along [111]. The largest shear coefficient of any cut is 3.6 pC/N in size, with the field along [001], and the shear in the plane normal to the field. The crystal isn't polar, so an equal pressure on all sides gives no polarisation.", "No total e here reaches 0.1 C/m², and two programs' values can differ by 0.02 C/m², so e and the figures that follow from it are rough.", "The remaining notes are on the crystal's structure and ground state.", "The ground state's band edges weren't searched for again with spin–orbit coupling, so its gap with that may be too wide."]}, "run_times": {"this_property": ["r²SCAN+rVV10 finite-difference Γ-point phonons with their ground state (16 atoms, 4×4×4 k-mesh): 83 s on 16 vCPUs (AMD EPYC).", "r²SCAN DFPT permittivity and Born charges with their ground state (16 atoms, 4×4×4 k-mesh, 4×4×4 k-mesh for the density and further k-points of its own for the field's response): 60 s on 16 vCPUs (AMD EPYC).", "r²SCAN+rVV10 single point with Berry-phase polarisation, 3 runs (16 atoms, 4×4×4 k-mesh): 1.9 to 3.8 min each on 4 vCPUs (AMD EPYC), summing to 8.8 min.", "Together these used 73 vCPU-minutes."]}}